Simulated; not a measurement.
{"material": "amorphous SiO₂/largely crystalline HfO₂ with an oxide layer of 75% V and 25% Ge", "family": "dipole layers between amorphous silica and largely crystalline hafnia", "design": {"dopant": "Ge", "codopant": "V", "share": 75}, "added_cations_1e14_per_cm2": {"Ge": 1.81, "V": 5.44}, "method": "Learned potentials made this structure. NEP89 quenched the two films, and PET-MAD relaxed them, and then, with every mass set to 25 u, melted the middle of the stack at 5000 K, held it at 3200 K for 4.5 ps, cooled it to 1400 K in 9 ps and then to 100 K, and relaxed it. r²SCAN at 500 eV (PAW, Γ point, dipole correction) then relaxed it for up to 12 steps, towards 0.12 eV/Å. Atoms tagged 0 stayed where the potentials put them, and those tagged 2 moved as one body. The undoped stacks' and crystalline oxides' values were calculated beforehand in the DFT code, with the same PAW files. A threshold shift is the vacuum step of a blank, which is the same stack with a layer of HfO₂, less this stack's.", "check_against_measurements": "This method missed its check: for six elements, differences between mean shifts were 0.32 V off, where 0.25 was allowed and predicting no change gives 0.44. That supports a large change's direction, and not its size. The other quantities are unchecked. No measured shift was compared for Ge. No measured shift was compared for V.", "limits": "There is no silicon channel, gate metal or fixed charge, and the layer was put at the interface by hand. The potentials have no explicit long-range electrostatics. PET-MAD's energies favour large dipoles more than r²SCAN's do, so it probably exaggerates differences between layers. The slab's free faces can set its gap. The melt's height is fixed by an assumed volume for each oxide, which the added thickness mostly repeats.", "note": "This is one small glass. Its step scatters from glass to glass by 0.6 to 1.2 V, depending on the layer, so only the mean of many is a prediction. A state's shares are as the DFT code divides it among the atoms, and another division would give other shares.", "zero_of_the_shifts": "The blank only adds HfO₂ to HfO₂, which should shift nothing, yet its vacuum step lies 0.26 ± 0.05 V from that of the stack with no layer, for an unknown cause. So the zero of these shifts is unsure by about that much, and those from the blank were mostly more negative than the measured ones.", "threshold_shift_of_all_cells_V": {"mean": -0.283, "standard_error": 0.065, "cells": 126, "mean_from_the_stack_with_no_layer": -0.012}, "r2SCAN": {"vacuum_step_hafnia_less_silica_eV": -1.493, "slab_gap_eV": 2.356, "highest_filled_state_shares": {"O": 0.95, "Si": 0.0, "Hf": 0.04, "V": 0.01, "Ge": 0.0}, "lowest_empty_state_shares": {"O": 0.25, "Si": 0.0, "Hf": 0.02, "V": 0.73, "Ge": 0.0}, "threshold_shift_V": 0.226, "largest_force_left_eV_per_angstrom": 0.07, "dopants": {"Ge": {"effective_coordination_number": 4.46, "oxygen_bond_angstrom": 1.803, "share_of_its_oxygens_on_Si": 0.11, "share_of_its_oxygens_on_Hf": 0.67}, "V": {"effective_coordination_number": 3.79, "oxygen_bond_angstrom": 1.714, "share_of_its_oxygens_on_Si": 0.27, "share_of_its_oxygens_on_Hf": 0.45}}, "Si_O_Si_bridges": 44, "oxygens_on_one_Si": 8, "O_O_bonds": 0}, "structure_from_the_learned_potentials": {"cell_angstrom": [10.5, 10.5, 30.0], "elements": "O O Si O O O O O O Si Si O Si Si Si O O O Si O O O Si O O O Si Si O O Si O O O Si O Si O O Si O O O O O Si O Si O Si Si O O Si Si Si O O O O O Si O O O O Si Si O O O O Hf O O Hf Hf O O Hf O O O Hf O O O O O O O O O Hf O O O Hf Hf O O Hf O Hf O O Hf O Hf O Hf O O O Hf O Hf Hf O O O O O Hf Hf O Hf Hf Hf Hf O O O O O O Hf O O O O Hf O O O O V O Ge V O O O O O O V O O V O V O O O O O O V Ge O", "tags": "011110111000001011111011111000010110111000100010011000110110111011010101211221211111222112112222112221111222212121111222221121121111112211222222111111111111111111111111111", "positions_angstrom": [[4.499, 5.243, 8.191], [1.702, 2.686, 10.103], [5.728, 4.839, 12.225], [6.925, 2.756, 19.153], [3.775, 8.176, 12.382], [5.368, 9.921, 8.02], [7.1, 5.212, 12.98], [9.776, 3.029, 9.35], [10.367, 6.514, 10.683], [0.792, 3.009, 8.841], [7.914, 2.068, 6.567], [8.447, 5.785, 8.7], [2.76, 0.124, 5.826], [0.438, 2.083, 6.056], [8.858, 6.052, 10.249], [2.792, 8.955, 5.413], [1.148, 4.62, 11.969], [7.241, 1.99, 15.98], [0.409, 6.065, 12.17], [7.92, 7.237, 10.782], [8.53, 0.148, 13.626], [0.823, 3.657, 5.672], [4.206, 8.386, 10.832], [5.545, 1.096, 9.982], [8.758, 3.843, 14.417], [7.302, 2.807, 10.113], [8.305, 0.667, 12.118], [3.788, 9.513, 8.214], [1.086, 4.467, 8.122], [6.609, 2.054, 5.562], [2.963, 7.455, 6.244], [3.82, 7.026, 10.058], [4.731, 3.863, 5.936], [5.435, 3.272, 11.894], [4.369, 5.56, 9.786], [4.02, 1.155, 5.408], [2.27, 3.665, 11.274], [5.155, 3.385, 15.205], [5.797, 8.712, 10.836], [8.201, 5.135, 7.243], [9.337, 1.757, 5.814], [6.716, 5.608, 6.674], [9.234, 1.917, 11.648], [8.079, 3.522, 7.271], [2.84, 0.066, 7.446], [6.01, 0.874, 8.436], [5.718, 5.491, 10.726], [5.057, 2.26, 6.094], [9.622, 5.495, 6.473], [8.808, 3.099, 10.59], [6.167, 2.126, 11.05], [3.342, 8.028, 7.721], [1.396, 0.926, 5.366], [5.08, 5.308, 6.661], [2.66, 7.846, 13.534], [8.363, 5.376, 13.969], [7.493, 1.018, 7.757], [10.454, 9.476, 14.827], [4.583, 5.311, 13.279], [1.676, 6.366, 6.261], [3.353, 4.525, 10.47], [7.285, 8.556, 11.418], [8.76, 4.636, 11.072], [4.261, 6.503, 5.863], [3.525, 9.501, 9.845], [9.676, 5.994, 13.248], [0.707, 5.04, 6.61], [7.366, 9.619, 14.153], [0.707, 1.94, 7.638], [2.884, 2.689, 12.392], [5.08, 1.998, 7.707], [8.237, 9.874, 11.107], [9.059, 4.687, 23.095], [5.502, 10.246, 20.796], [7.406, 10.008, 19.059], [3.808, 2.1, 24.2], [7.308, 2.101, 24.202], [2.419, 9.368, 14.065], [5.557, 6.049, 24.575], [2.056, 8.824, 19.145], [7.88, 8.972, 15.537], [8.816, 7.767, 17.634], [2.29, 7.492, 20.652], [9.225, 8.976, 19.282], [0.304, 8.824, 22.819], [9.06, 3.245, 24.624], [3.807, 8.823, 22.816], [5.432, 2.225, 21.028], [6.793, 1.227, 12.212], [3.812, 6.101, 22.617], [4.012, 2.471, 19.004], [6.23, 7.801, 17.316], [7.302, 8.822, 22.817], [9.052, 9.936, 23.102], [7.306, 6.103, 22.617], [9.053, 0.801, 24.575], [2.163, 4.99, 20.85], [0.374, 6.187, 20.489], [5.555, 9.939, 23.105], [7.312, 3.573, 22.809], [2.057, 3.242, 24.618], [0.194, 1.116, 20.53], [9.96, 1.652, 16.067], [5.349, 1.176, 15.707], [9.08, 5.006, 21.007], [0.308, 6.104, 22.615], [5.56, 4.689, 23.093], [5.556, 0.804, 24.581], [0.304, 7.346, 24.205], [5.688, 7.525, 20.24], [3.806, 7.347, 24.205], [1.034, 1.413, 14.015], [9.052, 8.491, 24.629], [5.662, 4.907, 20.967], [8.866, 3.78, 19.289], [2.582, 3.982, 14.852], [7.314, 6.33, 20.536], [0.306, 2.1, 24.199], [2.056, 6.047, 24.571], [3.81, 3.571, 22.807], [2.056, 0.8, 24.572], [0.304, 0.852, 22.616], [8.879, 7.558, 20.62], [7.205, 1.087, 20.514], [7.302, 7.347, 24.206], [7.904, 6.196, 15.308], [2.289, 3.864, 19.025], [2.056, 9.934, 23.1], [5.463, 9.217, 18.752], [3.972, 6.398, 20.403], [1.931, 8.187, 17.062], [8.921, 2.28, 20.789], [1.953, 10.238, 20.966], [10.035, 2.007, 18.696], [3.814, 0.852, 22.618], [2.056, 8.49, 24.628], [3.695, 1.028, 20.497], [1.877, 2.262, 20.3], [7.303, 0.853, 22.618], [0.308, 3.572, 22.805], [5.553, 8.494, 24.634], [2.06, 4.686, 23.093], [9.056, 6.049, 24.573], [5.558, 3.247, 24.62], [3.63, 10.123, 19.053], [7.209, 8.44, 13.043], [7.653, 7.547, 16.477], [1.558, 0.18, 16.642], [2.501, 2.39, 14.062], [1.254, 10.349, 14.886], [4.155, 4.839, 19.093], [3.523, 1.315, 14.946], [9.117, 10.229, 20.959], [3.787, 7.555, 18.501], [2.938, 6.977, 14.888], [0.29, 4.631, 19.165], [8.654, 2.853, 15.853], [1.425, 7.173, 12.729], [0.348, 7.68, 19.158], [0.576, 1.437, 17.373], [5.366, 0.029, 17.247], [2.951, 6.877, 16.831], [5.979, 10.357, 14.432], [2.163, 5.589, 17.49], [1.665, 2.699, 17.391], [8.82, 3.837, 17.142], [7.582, 5.311, 18.937], [4.518, 5.716, 16.274], [4.207, 4.722, 14.95], [5.365, 3.498, 19.727], [0.39, 10.257, 18.882]]}, "structure_after_r2SCAN": {"cell_angstrom": [10.5, 10.5, 30.0], "elements": "O O Si O O O O O O Si Si O Si Si Si O O O Si O O O Si O O O Si Si O O Si O O O Si O Si O O Si O O O O O Si O Si O Si Si O O Si Si Si O O O O O Si O O O O Si Si O O O O Hf O O Hf Hf O O Hf O O O Hf O O O O O O O O O Hf O O O Hf Hf O O Hf O Hf O O Hf O Hf O Hf O O O Hf O Hf Hf O O O O O Hf Hf O Hf Hf Hf Hf O O O O O O Hf O O O O Hf O O O O V O Ge V O O O O O O V O O V O V O O O O O O V Ge O", "tags": "011110111000001011111011111000010110111000100010011000110110111011010101211221211111222112112222112221111222212121111222221121121111112211222222111111111111111111111111111", "positions_angstrom": [[4.499, 5.243, 8.191], [1.727, 2.656, 10.074], [5.773, 4.807, 12.199], [6.992, 2.7, 19.067], [3.875, 8.137, 12.366], [5.368, 9.921, 8.02], [7.141, 5.198, 12.949], [9.781, 3.042, 9.337], [10.425, 6.464, 10.651], [0.792, 3.009, 8.841], [7.914, 2.068, 6.567], [8.447, 5.785, 8.7], [2.76, 0.124, 5.826], [0.438, 2.083, 6.056], [8.902, 6.032, 10.232], [2.792, 8.955, 5.413], [1.165, 4.542, 11.956], [7.301, 1.968, 15.906], [0.468, 6.008, 12.133], [7.985, 7.226, 10.763], [8.624, 0.112, 13.594], [0.823, 3.657, 5.672], [4.275, 8.379, 10.813], [5.567, 1.088, 9.986], [8.816, 3.788, 14.329], [7.338, 2.785, 10.124], [8.381, 0.646, 12.092], [3.788, 9.513, 8.214], [1.086, 4.467, 8.122], [6.609, 2.054, 5.562], [2.963, 7.455, 6.244], [3.882, 7.02, 10.046], [4.731, 3.863, 5.936], [5.485, 3.234, 11.914], [4.395, 5.541, 9.782], [4.02, 1.155, 5.408], [2.303, 3.617, 11.25], [5.202, 3.31, 15.083], [5.865, 8.714, 10.798], [8.201, 5.135, 7.243], [9.337, 1.757, 5.814], [6.716, 5.608, 6.674], [9.294, 1.911, 11.64], [8.079, 3.522, 7.271], [2.84, 0.066, 7.446], [6.01, 0.874, 8.436], [5.757, 5.442, 10.696], [5.057, 2.26, 6.094], [9.622, 5.495, 6.473], [8.84, 3.09, 10.593], [6.21, 2.095, 11.058], [3.342, 8.028, 7.721], [1.396, 0.926, 5.366], [5.08, 5.308, 6.661], [2.754, 7.76, 13.491], [8.424, 5.331, 13.911], [7.493, 1.018, 7.757], [10.523, 9.4, 14.85], [4.616, 5.288, 13.236], [1.676, 6.366, 6.261], [3.375, 4.516, 10.476], [7.354, 8.549, 11.38], [8.79, 4.627, 11.069], [4.261, 6.503, 5.863], [3.556, 9.492, 9.852], [9.736, 5.973, 13.213], [0.707, 5.04, 6.61], [7.465, 9.576, 14.115], [0.707, 1.94, 7.638], [2.929, 2.615, 12.338], [5.08, 1.998, 7.707], [8.305, 9.864, 11.072], [9.125, 4.628, 23.0], [5.574, 10.189, 20.707], [7.475, 9.947, 18.979], [3.874, 2.041, 24.106], [7.374, 2.042, 24.108], [2.488, 9.264, 14.056], [5.623, 5.99, 24.481], [2.125, 8.758, 19.022], [7.973, 8.91, 15.495], [8.842, 7.669, 17.594], [2.35, 7.426, 20.538], [9.291, 8.925, 19.191], [0.37, 8.764, 22.724], [9.126, 3.186, 24.53], [3.873, 8.763, 22.721], [5.496, 2.163, 20.946], [6.866, 1.194, 12.202], [3.878, 6.042, 22.522], [4.076, 2.394, 18.917], [6.25, 7.743, 17.2], [7.368, 8.762, 22.723], [9.118, 9.876, 23.007], [7.372, 6.044, 22.522], [9.119, 0.742, 24.48], [2.23, 4.934, 20.759], [0.434, 6.145, 20.391], [5.621, 9.88, 23.01], [7.378, 3.513, 22.714], [2.123, 3.183, 24.524], [0.262, 1.058, 20.444], [10.011, 1.567, 16.021], [5.422, 1.128, 15.636], [9.136, 4.95, 20.916], [0.374, 6.044, 22.521], [5.626, 4.63, 22.999], [5.622, 0.745, 24.486], [0.37, 7.287, 24.11], [5.755, 7.456, 20.148], [3.872, 7.288, 24.11], [1.094, 1.312, 13.983], [9.118, 8.432, 24.535], [5.744, 4.84, 20.872], [8.931, 3.73, 19.205], [2.631, 3.892, 14.787], [7.385, 6.272, 20.445], [0.372, 2.04, 24.104], [2.121, 5.988, 24.477], [3.876, 3.512, 22.712], [2.122, 0.741, 24.477], [0.37, 0.793, 22.521], [8.95, 7.504, 20.524], [7.275, 1.034, 20.426], [7.368, 7.287, 24.111], [7.967, 6.137, 15.256], [2.347, 3.798, 18.952], [2.121, 9.875, 23.005], [5.538, 9.164, 18.66], [4.037, 6.336, 20.309], [2.029, 8.129, 16.949], [8.982, 2.228, 20.714], [2.01, 10.178, 20.866], [10.096, 1.947, 18.632], [3.88, 0.793, 22.523], [2.122, 8.431, 24.533], [3.758, 0.96, 20.409], [1.947, 2.202, 20.226], [7.369, 0.793, 22.524], [0.374, 3.513, 22.71], [5.619, 8.434, 24.539], [2.126, 4.627, 22.999], [9.122, 5.99, 24.479], [5.624, 3.188, 24.525], [3.705, 10.042, 18.98], [7.297, 8.41, 13.0], [7.702, 7.479, 16.411], [1.682, 0.147, 16.601], [2.558, 2.292, 14.006], [1.338, 10.256, 14.873], [4.217, 4.764, 19.015], [3.598, 1.216, 14.866], [9.193, 10.172, 20.863], [3.854, 7.478, 18.413], [3.042, 6.877, 14.832], [0.352, 4.58, 19.094], [8.733, 2.796, 15.765], [1.527, 7.085, 12.678], [0.411, 7.635, 19.059], [0.64, 1.371, 17.311], [5.452, -0.002, 17.187], [3.028, 6.792, 16.763], [6.074, 10.305, 14.389], [2.207, 5.539, 17.446], [1.703, 2.66, 17.318], [8.911, 3.78, 17.05], [7.659, 5.259, 18.84], [4.56, 5.591, 16.246], [4.246, 4.648, 14.885], [5.425, 3.43, 19.64], [0.452, 10.213, 18.768]]}, "run_times": ["melt and quench of 2 cells with the learned potential PET-MAD, 64 runs (171 atoms): 2,425 to 5,981 s each on 4 vCPUs (AMD EPYC, Intel Xeon).", "r²SCAN relaxation, 128 runs (171 atoms): 120 to 1,253 s each on 16 vCPUs (AMD EPYC, Intel Xeon).", "HSE06 single point, 4 runs (171 atoms): 640 to 1,909 s each on 16 vCPUs (AMD EPYC, Intel Xeon)."]}